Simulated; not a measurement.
{"formula": "Sr3Pd4Ge4", "space_group": "Immm", "property": "orbital make-up of the electronic states", "method": {"name": "r²SCAN, with Löwdin's projections of the states", "program": "our DFT code", "known_error": "In our tests on 61 crystals, our DFT code and VASP agreed within 0.05 eV on a centre and 1 point on a share nine times in ten, but another choice of orbitals often changes a share by 10 to 60% of itself, and typically moves a centre by 0.1 eV, or by 0.3 for an early metal's d and 0.7 for a metal's p."}, "notes": ["Our DFT code projects the states on free atoms' orbitals, made orthogonal by Löwdin's method, and our own script averages over energy, so counts and shares are approximate.", "A shell's centre is the mean energy of the middle 80% of its filled states, over all its element's atoms, and its marks are the means around their 10% and 90% points. Its count includes its share of the bonds, so a formally empty shell has one too.", "Energies are from the Fermi level, and states are counted down to −12 eV, or −17 for Ge 4s and Ge 4p. A shell may have gaps between its marks, so its centre is a mean and needn't be a level. Weight in a distant band can pull a mark far out, and the centre too.", "Densities of states are of both spins, and are converged to about 5%, except beside narrow peaks and in dips. Those at the Fermi level are averaged over about 0.1 eV, so beside a steep edge they take in its tail.", "The rest of the states lies in shells that aren't named, such as most elements' outer s, or in no orbital, as between the atoms. Most metals' empty p shells aren't projected on, so their neighbours' counts and shares take in part of that weight.", "The empty d shell of Sr is projected on for the shares, and not for the counts.", "The d shell of Sr is wide enough to take in part of the neighbours' states, so its weight at the Fermi level can be too high."], "structure": {"cell": {"a": 4.376, "b": 4.457, "c": 24.86}, "sites": [["Sr", "2a", 0, 0, 0], ["Sr", "4j", 0.5, 0, 0.1464], ["Pd", "4i", 0, 0, 0.2485], ["Pd", "4j", 0.5, 0, 0.4004], ["Ge", "4i", 0, 0, 0.4508], ["Ge", "4j", 0.5, 0, 0.2993]], "relaxed_in": "r²SCAN", "starting_structure": "a calculated one from the Open Quantum Materials Database"}, "values": {"filled_shells": {"Pd 4d": {"electrons_per_atom": 9.4, "centre_eV": -3.3, "lower_mark_eV": -4.6, "upper_mark_eV": -2.0}, "Ge 4s": {"electrons_per_atom": 1.5, "centre_eV": -8.67, "lower_mark_eV": -10.0, "upper_mark_eV": -3.3}, "Ge 4p": {"electrons_per_atom": 3.2, "centre_eV": -2.67, "lower_mark_eV": -5.1, "upper_mark_eV": -0.4}}, "states_at_the_fermi_level_per_eV_per_atom": 0.44, "mean_states_per_eV_per_atom_in_ranges_from_the_fermi_level": {"−1.5 to 0 eV": 0.5, "−0.3 to 0 eV": 0.42, "0 to 0.3 eV": 0.45, "0 to 1.5 eV": 0.43}, "shares_at_the_fermi_level_percent": {"Ge 4p": 47, "Pd 4d": 22, "Sr 4d": 21, "Ge 4s": 2, "the rest": 8}, "states_at_the_fermi_level_per_eV_per_atom_of_its_element": {"Sr 4d": 0.34, "Pd 4d": 0.26, "Ge 4s": 0.029, "Ge 4p": 0.56}}, "ground_state": {"method": "r²SCAN", "program": "our DFT code", "energy_above_hull_meV_per_atom": 0, "magnetic_order": "none"}, "notes_on_the_results": {"notes": ["Within 1.5 eV of the Fermi level the density of states, per eV and atom and averaged over about 0.1 eV, is highest (0.62) at −0.70 eV. Within 1.5 eV of the Fermi level it is lowest (0.35) at the upper end of that range."]}, "run_times": {"this_property": ["Our DFT code, r²SCAN single point with density of states, 2 runs (11 atoms, 8×8×8 k-mesh, 15×15×15 k-mesh for the density of states): 70 to 72 s each on 16 vCPUs (AMD EPYC).", "Of these, the runs added for the analysis of the shells (methods run: r²SCAN) used 19 vCPU-minutes.", "Of these, the runs added for the analysis of the Fermi level (methods run: r²SCAN) used 19 vCPU-minutes.", "A calculation may also rest on runs that weren't added for it."]}}